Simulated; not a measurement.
{"formula": "C14H12N2O2", "space_group": "P2_1/c", "property": "refractive index and optical absorption", "method": {"name": "r²SCAN+rVV10 by independent particles, moved to HSE06's gap, without excitons, local fields, phonons or spin–orbit coupling", "program": "dft", "known_error": "In our tests on three crystals of molecules or rare-gas atoms the refractive index was 6 to 9% too high, partly because their relaxed cells are denser than the measured ones."}, "notes": ["Local fields, which are strong in a molecule or a molecular ion, would lower the index most along its bonds, and can halve the birefringence, though they hardly changed a carbonate's.", "The onsets rest on HSE06's gap, which is too narrow in such crystals, and leave out excitons, which lower a real edge and so take back much of that error, or reverse it. In our two tests, that gap lay 0.3 and 0.4 eV above the measured edge of absorption.", "Coordinates of k are in the reciprocal axes of the conventional cell.", "The remaining notes are on the crystal's structure and ground state.", "In a crystal of molecules, the gap in r²SCAN+rVV10 was typically 35 to 45% narrower than by G₀W₀ in our tests."], "structure": {"cell": {"a": 4.791, "b": 7.96, "c": 14.719, "beta": 102.68}, "sites": [["C", "4e", 0.008, 0.2133, 0.3199], ["C", "4e", 0.0174, 0.2283, 0.4153], ["C", "4e", 0.1726, 0.6628, 0.5539], ["C", "4e", 0.1891, 0.6946, 0.7441], ["C", "4e", 0.2299, 0.1416, 0.4842], ["C", "4e", 0.3721, 0.5733, 0.6184], ["C", "4e", 0.384, 0.5894, 0.7132], ["H", "4e", 0.1615, 0.1369, 0.2948], ["H", "4e", 0.1607, 0.6504, 0.4798], ["H", "4e", 0.2464, 0.1755, 0.5572], ["H", "4e", 0.2847, 0.6151, 0.8724], ["H", "4e", 0.5226, 0.4901, 0.5957], ["H", "4e", 0.4576, 0.0202, 0.7366], ["O", "4e", 0.1817, 0.7095, 0.8349], ["N", "4e", 0.4007, 0.0303, 0.4624]], "relaxed_in": "r²SCAN+rVV10", "starting_structure": "a measured one from the Crystallography Open Database"}, "values": {"refractive_index_at_long_wavelengths": 1.99, "electronic_permittivity": 3.96, "refractive_index_at_589_nm": 2.19, "refractive_index_at_589_nm_by_polarisation": {"at 24° from c": 1.97, "along b": 2.15, "at 37° from a": 2.44}, "birefringence_at_long_wavelengths": 0.265, "birefringence_at_589_nm": 0.469, "abbe_number": 4.3, "onset_of_direct_absorption_at_1_per_μm_eV": 2.86, "onset_above_band_gap_eV": 0.03, "onset_of_direct_absorption_at_10_per_μm_eV": 2.93, "direct_absorption_at_589_nm_per_μm": 0, "efficiency_of_an_ideal_solar_cell_0.5_μm_thick_by_direct_absorption_percent": 6.2}, "ground_state": {"method": "r²SCAN+rVV10", "program": "dft", "energy_above_hull_meV_per_atom": 241, "magnetic_order": "none"}, "notes_on_the_results": {"notes": ["Every transition is moved up by 0.71 eV, which makes the least direct gap 2.86 eV, as in HSE06. The band gap in HSE06 is 2.83 eV, and without phonons nothing is absorbed between the two.", "The transition across r²SCAN+rVV10's least direct gap, at the zone-boundary point k = (0.5, 0, 0), is weak: its Kane energy 2|p|²/m is 0.97 eV, as a mean over polarisations. The first transition at that point whose mean Kane energy is 1 eV or more lies 0.20 eV higher. But absorption is strong just above that gap, so the transition across the least direct gap doesn't describe the edge.", "Some polarisation reaches 1 per μm at 2.86 eV, and at 3.08 eV all of them do, a spread of 0.23 eV. The first polarisation lies nearly perpendicular to the bc plane and the last at 4° from c, 89° apart.", "Up to 10 eV, the mean ε₂, smoothed by 0.1 eV, has 6 peaks, of which the lowest in energy and the most prominent are 8.0 at 3.1 eV, 4.7 at 3.8 eV, 4.0 at 5.5 eV and 2.3 at 6.4 eV.", "Sunlight (AM1.5G) offers 2.9 mA/cm² above the band gap of 2.83 eV, of which a film 500 nm thick on a mirror, with no reflection at its front, absorbs 2.7. With only the radiative loss of a perfect absorber with that gap, a film's efficiency would be 6.2%.", "The remaining notes are on the crystal's structure and ground state.", "Its volume ends 6% smaller than in the measured structure from which it began. The calculation leaves out thermal and zero-point expansion."]}, "run_times": {"this_property": ["HSE06 single point with band energies (60 atoms, 20 k-points, bands at 8 k-points): 1.9 min on 32 vCPUs (Intel Xeon).", "r²SCAN+rVV10 single point with independent-particle optics (60 atoms, 36 k-points, 18-point k-mesh for the optics, 228 bands, k·p interpolation between the k-points): 46 s on 16 vCPUs (Intel Xeon).", "r²SCAN+rVV10 single point with independent-particle optics (60 atoms, 36 k-points, 1 k-point for the optics, 77 empty bands): 16 s on 16 vCPUs (AMD EPYC).", "Together these used 76 vCPU-minutes."]}}